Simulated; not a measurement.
{"formula": "Y2FeCrO6", "space_group": "P2_1/c", "property": "effective masses", "method": {"name": "r²SCAN+U without spin–orbit coupling or phonons, as the bare bands' conductivity masses, averaged over each edge's carriers at 300 K", "program": "The DFT code and BoltzTraP2 26.3.1"}, "notes": ["A carrier's mass is the harmonic mean over directions.", "The distance to the next band is the least at one k-point, among the states within 0.1 eV of the edge.", "A density-of-states mass is that of one band with both spins which would hold as many carriers.", "The moments are held in their order, which a real crystal may have lost at 300 K. Another order, even of nearly the same energy, can halve or double a heavy mass.", "These masses can depend strongly on the U, and with the same U two codes differed by a quarter in one of our tests. Real carriers in such a crystal may hop as small polarons, which are left out.", "Coordinates of k are in the reciprocal axes of the conventional cell.", "The remaining notes are on the crystal's structure and ground state.", "In our tests on oxides, the gap in r²SCAN with a U missed measured ones by 0.5 eV on average, and was about as often too wide as too narrow.", "r²SCAN+U can choose the wrong magnetic order, or give one to a crystal that really has none."], "caution": "Some of these results are doubtful; see the notes after them.", "structure": {"cell": {"a": 5.266, "b": 5.569, "c": 9.229, "beta": 124.71}, "sites": [["Y", "4e", 0.2683, 0.0682, 0.7498], ["Fe", "2a", 0, 0, 0], ["Cr", "2d", 0.5, 0, 0.5], ["O", "4e", 0.1419, 0.0392, 0.2523], ["O", "4e", 0.2513, 0.6948, 0.0563], ["O", "4e", 0.3671, 0.1991, 0.057]], "relaxed_in": "r²SCAN+U (U = 2.5 eV on Fe and 1 eV on Cr)", "starting_structure": "a calculated one from the Materials Project"}, "values": {"electron_mass_mₑ": 3.6, "electron_masses_by_direction_mₑ": {"at 19° from the normal to the ab plane": 2.6, "along b": 3.8, "at 19° from a": 5.5}, "electron_density_of_states_mass_mₑ": 3.8, "effective_density_of_conduction_states_at_300_K_per_cm3": 1.9e+20, "conduction_bottom_at": "Γ", "distance_to_the_next_conduction_band_of_its_spin_eV": 0.0, "distance_to_the_conduction_bottom_of_the_other_spin_eV": 1.74, "hole_mass_mₑ": 3.9, "hole_masses_by_direction_mₑ": {"along b": 3.4, "at 11° from [10−1]": 4.0, "at 24° from [101]": 4.5}, "hole_density_of_states_mass_mₑ": 4.5, "effective_density_of_valence_states_at_300_K_per_cm3": 2.4e+20, "valence_top_at": "zone-boundary point k = (0.5, 0, 0)", "distance_to_the_next_valence_band_of_its_spin_eV": 0.0, "distance_to_the_valence_top_of_the_other_spin_eV": 0.68}, "ground_state": {"method": "r²SCAN+U", "program": "dft", "energy_above_hull_meV_per_atom": 6, "magnetic_order": "ferrimagnetic"}, "notes_on_the_results": {"notes": ["HSE06 puts the valence top at zone-boundary point k = (0.5, 0.5, −0.5), so the holes' masses may differ from these."], "on_the_method": {"known_error": "We have no test on magnets or on bands as narrow as its electrons' and holes', whose masses depend strongly on the functional and the U, and whose real carriers often hop as small polarons."}}, "run_times": {"this_property": ["r²SCAN+U single point with band energies, 5 runs (20 atoms, 200 k-points, spin-polarised): from 28 s (bands at 74 k-points) to 76 s (bands at 320 k-points) on 16 vCPUs (AMD EPYC), summing to 4.0 min.", "BoltzTraP2, band interpolation and Boltzmann transport (20 atoms, 12 bands, 587 irreducible k-points): 13 s on 4 vCPUs (AMD EPYC).", "Together these used 66 vCPU-minutes."]}}